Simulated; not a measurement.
{"formula": "LiSrHg2F8", "space_group": "P-1", "property": "plasma frequency and Fermi velocity", "method": {"name": "r²SCAN", "program": "The DFT code and BoltzTraP2 26.3.1", "known_error": "In our tests on 28 metals, its plasma frequencies missed the measured ones by 13% in the median and were mostly too high, most of all in the magnets Fe and FeSn, at 1.7 and 2.6 times the measured."}, "notes": ["BoltzTraP2 interpolated the bands from 1634 irreducible k-points. The sums over the Fermi surface are at 300 K, without spin–orbit coupling. The plasma frequency is Drude's, unscreened. All electrons are taken to have one mean free path λ, which isn't calculated. Correlations that make electrons heavier are left out.", "These are the figures of the magnetic order that is given, and can change much with that order.", "The remaining notes are on the crystal's structure and ground state.", "Without a U, r²SCAN can turn an insulating oxide or halide with moments into a metal.", "r²SCAN can give a metal moments that are too large, or that the real one lacks, and can choose the wrong order."], "caution": "The crystal's structure or ground state is in some doubt; see the notes after the results.", "structure": {"cell": {"a": 4.038, "b": 5.443, "c": 7.823, "alpha": 90.41, "beta": 88.57, "gamma": 86.14}, "sites": [["Li", "1a", 0, 0, 0], ["Sr", "1b", 0, 0, 0.5], ["Hg", "2i", 0.4712, 0.5312, 0.7704], ["F", "2i", 0.0518, 0.8164, 0.7941], ["F", "2i", 0.0518, 0.6654, 0.2864], ["F", "2i", 0.4431, 0.2475, 0.9585], ["F", "2i", 0.4722, 0.2518, 0.4601]], "relaxed_in": "r²SCAN", "starting_structure": "a calculated one from the Alexandria database"}, "values": {"plasma_frequency_eV": 0.77, "rms_fermi_velocity_1e5_m_per_s": 0.83, "resistivity_times_mean_free_path_1e-16_ohm_m2": 74.2, "lowest_plasma_frequency_eV": 0.38, "highest_plasma_frequency_eV": 1.09, "resistivity_times_mean_free_path_along_best_axis_1e-16_ohm_m2": 40.1, "resistivity_times_mean_free_path_along_worst_axis_1e-16_ohm_m2": 227, "spin_polarisation_of_current_percent": -100}, "ground_state": {"method": "r²SCAN", "program": "dft", "energy_above_hull_meV_per_atom": 61, "magnetic_order": "ferromagnetic", "kind_of_order_is_decided_in_this_method": false}, "notes_on_the_results": {"notes": ["The plasma frequency is 1.09 eV at 8° from [11−1], 0.66 at 16° from [1−10] and 0.38 at 8° from [111], with a root mean square of 0.77.", "The resistivity times λ is 40.1 × 10⁻¹⁶ Ω m² at 8° from [11−1], 90.1 at 16° from [1−10] and 227 at 8° from [111], with a harmonic mean of 74.2.", "The mean plasma frequency is 0.00 eV for the majority spin and 0.77 eV for the minority spin, which add in squares. In these sums the two spins have 0.00 and 0.47 states per eV and atom. With one relaxation time, the current's spin polarisation is 100%, in favour of the minority spin.", "The remaining notes are on the crystal's structure and ground state.", "The magnetic order is undecided, since the lowest states are too close to rank with confidence.", "The ground state's Fermi level lies about 0.2 eV below a gap of about 2.8 eV, with 1 hole between them for every 12 atoms."]}, "run_times": {"this_property": ["r²SCAN single point with band energies, 7 runs (12 atoms, 576 k-points, spin-polarised): from 23 s (bands at 320 k-points) to 98 s (bands at 626 k-points) on 16 vCPUs, summing to 6.4 min.", "BoltzTraP2, band interpolation and Boltzmann transport, 3 runs (12 atoms, 4 bands): from 3 s (211 irreducible k-points) to 9 s (1,634 irreducible k-points) on 4 vCPUs (Intel Xeon), summing to 16 s.", "Together these used 1.7 vCPU-hours."]}}